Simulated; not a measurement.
{"formula": "Ca3Mg7Ga4", "space_group": "C2/m", "property": "optical response and colour of a metal", "method": {"name": "r²SCAN", "program": "dft", "known_error": "In our tests on 21 metals, its reflectance near 633 nm missed the measured one by 4 percentage points in the median, but by 19 to 28 in copper, TiN and AuAl₂, and in an earlier test by 38 in VN."}, "notes": ["The spectrum is that of independent particles, without local fields or spin–orbit coupling. The free electrons' damping isn't calculated, but taken as 0.1 eV. The transitions between bands are smeared by 0.1 eV, and their lifetimes, which would smooth peaks and dips, are left out.", "A reflectance is a flat surface's at normal incidence, and the colour is that of its mirror reflection in daylight. They and ε are means over polarisations. The film is free-standing and has that mean ε, and the sunlight is AM1.5G. The sphere is far smaller than the wavelength, and a value for a range is a mean over photon energy.", "The lowest plasmon is taken as the first energy at which ε₁ rises through zero with an ε₂ under 2, or under 5 if that zero is sharp. The strongest peak of energy loss can lie far higher. Over 8 eV ε₁ often grazes zero, so the plasmon can be many eV wide, and another zero could have counted. Its energy hasn't been tested against measurement."], "structure": {"cell": {"a": 16.772, "b": 4.523, "c": 10.602, "beta": 125.8}, "sites": [["Ca", "2a", 0, 0, 0], ["Ca", "4i", 0.3044, 0, 0.2919], ["Mg", "2c", 0, 0, 0.5], ["Mg", "4i", 0.1659, 0, 0.4236], ["Mg", "4i", 0.3209, 0, 0.9847], ["Mg", "4i", 0.4898, 0, 0.7039], ["Ga", "4i", 0.1126, 0, 0.8271], ["Ga", "4i", 0.3361, 0, 0.7362]], "relaxed_in": "r²SCAN", "starting_structure": "a calculated one from the Alexandria database"}, "values": {"unscreened_plasma_energy_of_free_electrons_eV": 3.63, "least_unscreened_plasma_energy_over_polarisations_eV": 3.1, "polarisation_of_plasmon_and_onset": "in the direction in which the crystal conducts best", "lowest_plasmon_eV": 11.83, "interband_onset_eV": null, "reflectance_percent": {"450 nm": 64, "550 nm": 63, "633 nm": 63, "650 nm": 64}, "permittivity_at_633_nm": {"ε1": -8.4, "ε2": 19}, "interband_ε2": {"0.5 eV": 68, "0.75 eV": 52, "1 eV": 45, "1.25 eV": 34, "1.5 eV": 29, "2 eV": 19, "3 eV": 10, "5 eV": 3.4}, "plasmonic_quality_−ε1/ε2_at_633_nm": 0.44, "colour_CIELAB": {"L*": 83, "a*": 0, "b*": -1, "C*": 1}, "sunlight_absorbed_by_an_opaque_piece_percent": 34, "daylight_through_a_10_nm_film_percent": 23, "width_of_hyperbolic_range_eV": 0.0, "absorption_of_a_small_sphere_in_water_um2_per_um3": {"400 to 700 nm": 17, "700 to 1350 nm": 4.3}, "mean_interband_ε2_from_800_to_2500_nm": 44}, "ground_state": {"method": "r²SCAN", "program": "dft", "energy_above_hull_meV_per_atom": 2, "magnetic_order": "none"}, "notes_on_the_results": {"notes": ["The free electrons' plasma energy is 3.63 eV (4.1 along b, 3.6 at 7° from a and 3.1 nearly perpendicular to the ab plane). The plasmon is given for light polarised in the direction in which the crystal conducts best. That polarisation's ε₁ first rises through zero at 1.37 eV, but with an ε₂ of 24 that is too damped to count as a plasmon. The lowest zero that is sharp, or has little loss, is the plasmon at 11.83 eV.", "For light polarised in the direction in which the crystal conducts best, the ε₂ of the transitions between bands is already over 1 at 0.3 eV, the lowest energy that is looked at, so no onset is given. A clear window, in which it stays under 1 just above the plasmon, is looked for only where the plasmon lies under 5 eV.", "At 633 nm, depending on the polarisation, the reflectance runs from 59 to 67%, a contrast of 7 points by the unrounded values.", "The absorption of a small sphere of it in water has no strong, clear peak between 0.5 and 5 eV, but rises to 158 μm² per μm³ by 5 eV. The sphere's plasmon needs ε₁ near −3.5 and a small ε₂.", "From 0.68 eV to 1.11 eV, ε₁ is negative for one polarisation and positive for another, and that is the widest of several such stretches. But to count as hyperbolic it has to be larger in size than ε₂ in both, and no such range is 0.05 eV wide. Within that stretch it comes nearest at 0.80 eV, where ε is −14 + 38i along b and 6.0 + 54i perpendicular to the ab plane."]}, "run_times": {"this_property": ["r²SCAN single point with independent-particle optics (14 atoms, 200 k-points, 100-point k-mesh for the optics, 185 bands, k·p interpolation between the k-points): 84 s on 16 vCPUs (AMD EPYC)."]}}